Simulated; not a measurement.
{"step": "SiH3CH3* → CH3* + SiH3*", "covered_by": "CH3*, 6 in the cell, or 3.8 a nm²", "face": "PtSi(011)", "about": "Part of a network of reactions for the thermal atomic layer deposition of PtSi on itself. The slab was cut from the crystal at rev-vdW-DF2's lattice (a = 5.657, b = 3.626, c = 5.967 Å), and is 8.2 Å thick, with its lowest 50% of atoms held and Si outermost. In rev-vdW-DF2 it had the lowest surface energy of 37 endings of 9 low-index faces that aren't polar, each in its smallest cell, at chemical potentials midway between those of the film's equilibria with its two neighbouring solids. In rev-vdW-DF2's tests of this slab with Cl, CO and an adatom, a finer k-mesh than the energies' moved an energy of adsorption by up to 0.02 eV (1.4%), and more held layers by 0.11 eV (9.7%), where the percentages are of those energies' mean size.", "method": "Plane-wave PAW DFT in our DFT code. rev-vdW-DF2 made the structures and vibrations, from starts that learned potentials proposed, and r²SCAN+rVV10, optB88-vdW and RPBE are single points on those structures. optB88-vdW is close kin to rev-vdW-DF2, so their agreement shows little. RPBE has no dispersion, so it binds large fragments too weakly, to the slab and to each other. A star marks what is adsorbed. Energies are electronic, with no zero-point energy unless they say so. PET-MAD ran with D3 dispersion. The slab is Pt48Si48, with its lowest 48 atoms held, in a cell of 1.58 nm² by 25 Å, with a dipole correction. Its k-mesh is 2×2 shifted for structures and 2×2 shifted for energies, which are extrapolated from a Gaussian smearing of 0.2 eV. Each energy had a search for lower electronic states. rev-vdW-DF2's also tested for a magnet, and the other methods have spin only where it found one. In a bond or a structure the slab's atoms are marked (s) and the layer's (l), and z is from the slab's highest atom under the layer alone. Atoms count as bonded within 1.22 times the sum of their covalent radii plus 0.1 Å, and hollows of different stacking aren't told apart. Wavenumbers are with the slab held still, so by the reduced mass the stretch of a bond to one of its atoms is too low, by up to about half where that atom is much the lighter. The layer is held still too, so the stretch of a heavy atom's bond to one of its light atoms can be several times too low. The layer's copies are spectators, and whatever the equation names is added to them. Every structure has that same count, which stay whole on the slab but are arranged anew, and its energy is taken against the layer alone, as its own search arranged it, which needn't be the lowest way. What is added can squeeze the spectators into the rest of a small cell, which can cost more than on a wide face at this coverage. Only a metal atom that is added, bare or in a complex, may bond to spectators, and not if one of its ligands is their like. Any other bond to one counts as another species, and so as another step. Whether such a layer would form, or last at a process's temperature, isn't tested here. Each reactant and product is at its lowest found, in a cell of its own with the whole layer. But SiH3CH3* was sought by landing the free molecule, so a lower form may lie behind a barrier. A path may pass through such a form, and the values still count from the given one.", "the_layer_alone_in_rev-vdW-DF2": {"copies_by_their_bonds": {"C to 1 Si": 6}}, "search": "The learned potential PET-MAD began 18 scans and 40 guesses with the bonds half made, tried tops in 112 further arrangements of the spectators, and refined the lowest. DFT tried 3 of its lowest paths, and a lower one may exist. Moves between sites, of the spectators too, are taken to be faster than the step.", "known_errors": ["Against 15 barriers of small molecules on Ru, Rh, Ir and NiAl, derived from measurements (three are those of functionals that match molecular beams, one of them RPBE), the mean absolute error was 0.41 eV (46% of the mean size) in rev-vdW-DF2, 0.50 (55%) in r²SCAN+rVV10, 0.35 (39%) in optB88-vdW and 0.16 (18%) in RPBE. On average rev-vdW-DF2 put the 7 from the gas 0.56 eV (77%) too low, the 5 splittings on the surface 0.29 eV (31%) too low and the 3 recombinations 0.28 eV (22%) too high. In rev-vdW-DF2, 29 differences between them of over 0.2 eV (0.87 on average) were 58% off, and 86% had the right sign. So rev-vdW-DF2 missed our pass mark (0.2 eV and 25%, with differences under 50% off and 85% right in sign). RPBE met it. Trends between faces are barely tested. No measured case had a halogen, a precursor or a large ligand, or was on Mo or a silicide.", "That check is of clean faces. Among spectators only two values were checked, water's binding among O on Ru and CO's barrier to burning among O on Rh (with 0.44 of a layer, against the measured 0.5), and the mean absolute error was 0.18 eV (20% of the mean size) in rev-vdW-DF2, 0.33 (37%) in r²SCAN+rVV10, 0.18 (21%) in optB88-vdW and 0.27 (30%) in RPBE. These are too few for a pass.", "A lower arrangement may exist. A fragment that is no step's reactant has seldom had such a start.", "Of 161 random states and tops on covered faces, a search twice as long from another seed found one lower by over 0.1 eV for 29 (18%), by 1.12 eV at most, and only a higher one for 25. It found one for 1 of the 2 that had none.", "In 14 random cases with no spin in the narrower cells, VASP's r²SCAN+rVV10 gave the saddles' heights over their two ends within 0.008 eV of this program's on average (1.0% of their mean size), and 0.04 eV at worst."], "outcome": "The top is a saddle that was converged on DFT's forces, with a negative curvature along its mode. DFT relaxations from its two sides gave the structures before and after it. Those could stop at 0.05 eV/Å, so either may be a shelf and no true minimum.", "top_above_the_reactants_eV": {"covered": {"rev-vdW-DF2": 1.3, "r²SCAN+rVV10": 1.24, "optB88-vdW": 1.4, "RPBE": 1.64, "range": "0.40 eV, 29% of their mean size (0.16 eV without RPBE)"}, "clean": {"rev-vdW-DF2": 1.23, "r²SCAN+rVV10": 1.16, "optB88-vdW": 1.33, "RPBE": 1.54}}, "top_above_the_free_molecule_eV": {"covered": {"rev-vdW-DF2": 0.98, "r²SCAN+rVV10": 0.9, "optB88-vdW": 0.97, "RPBE": 1.85, "range": "0.95 eV, 81% of their mean size (0.08 eV without RPBE)", "signs": "agree"}, "clean": {"rev-vdW-DF2": 0.92, "r²SCAN+rVV10": 0.83, "optB88-vdW": 0.95, "RPBE": 1.71}}, "top_above_the_products_eV": {"covered": {"rev-vdW-DF2": 2.55, "r²SCAN+rVV10": 2.76, "optB88-vdW": 2.58, "RPBE": 2.75, "range": "0.21 eV, 8% of their mean size (0.21 eV without RPBE)"}, "clean": {"rev-vdW-DF2": 2.64, "r²SCAN+rVV10": 2.87, "optB88-vdW": 2.67, "RPBE": 2.91}}, "reaction_energy_eV": {"covered": {"rev-vdW-DF2": -1.25, "r²SCAN+rVV10": -1.52, "optB88-vdW": -1.18, "RPBE": -1.12, "range": "0.40 eV, 32% of their mean size (0.34 eV without RPBE)", "signs": "agree"}, "clean": {"rev-vdW-DF2": -1.41, "r²SCAN+rVV10": -1.71, "optB88-vdW": -1.35, "RPBE": -1.36}}, "rise_of_the_top_from_the_clean_face_eV": {"rev-vdW-DF2": 0.05, "r²SCAN+rVV10": 0.07, "optB88-vdW": 0.03, "RPBE": 0.14, "range": "0.11 eV, of values near zero (0.04 eV without RPBE)", "signs": "too near zero to tell"}, "rates": {"about": "By transition-state theory, at kT/h over the highest in free energy of the top and the two sides, with no tunnelling, diffusion or count of equivalent paths. Where two fragments meet, a constant is per site, and is to be multiplied by both coverages. The adsorbate's atoms vibrate harmonically on a rigid slab, with imaginary modes and those under 50 cm⁻¹ raised to that, which understates the entropy of what is loosely bound. They leave out the layer's own vibrations and the entropy of its arrangements.", "°C": [200, 300, 400], "forward": {"rev-vdW-DF2_zero_point_change_to_the_top_eV": -0.05, "rev-vdW-DF2_prefactor_over_the_top_at_300_°C_per_s": "1.6e+11", "log10_rate_constant_per_s": {"rev-vdW-DF2": [-2.2, 0.2, 1.8], "r²SCAN+rVV10": [-1.5, 0.7, 2.3], "optB88-vdW": [-3.2, -0.6, 1.1], "RPBE": [-5.7, -2.8, -0.7], "range": [4.2, 3.5, 3.0], "range_without_RPBE": [1.7, 1.3, 1.2]}}, "backward": {"rev-vdW-DF2_zero_point_change_to_the_top_eV": -0.03, "rev-vdW-DF2_prefactor_over_the_top_at_300_°C_per_s": "1.6e+12", "log10_rate_constant_per_s": {"rev-vdW-DF2": [-14.7, -10.0, -6.7], "r²SCAN+rVV10": [-16.9, -11.8, -8.3], "optB88-vdW": [-15.0, -10.2, -6.9], "RPBE": [-16.8, -11.8, -8.2], "range": [2.2, 1.8, 1.6], "range_without_RPBE": [2.2, 1.8, 1.6]}}, "from_the_gas": {"about": "Of an ideal gas that is trapped at every collision, and then either leaves or takes this step, on 15 sites a nm². It assumes a free way to where the path begins, which may be a ready hole in the layer, so the real chance may be orders of magnitude lower.", "collisions_per_site_and_s_at_10_Pa": [12000.0, 11000.0, 10000.0], "log10_chance_per_collision_if_the_way_in_is_free": {"rev-vdW-DF2": [-14.0, -12.1, -10.7], "r²SCAN+rVV10": [-13.2, -11.4, -10.1], "optB88-vdW": [-14.0, -12.0, -10.7], "RPBE": [-23.3, -19.8, -17.3], "range": [10.1, 8.4, 7.2], "range_without_RPBE": [0.8, 0.7, 0.6]}}}, "in_rev-vdW-DF2": {"apart": {"SiH3CH3*": "it lies clear of the slab", "CH3*": "C to 1 Si", "SiH3*": "Si to 1 Si"}, "along_the_path": {"before": {"eV_against_the_top_on_the_structures_mesh": -1.29, "parting_C1–Si5_Å": 1.88, "bonded": "it lies clear of the slab"}, "top": {"eV_against_the_top_on_the_structures_mesh": 0.0, "parting_C1–Si5_Å": 2.26, "bonded": "Si to 1 Si"}, "after": {"eV_against_the_top_on_the_structures_mesh": -0.98, "parting_C1–Si5_Å": 3.05, "bonded": "C to 1 Si; Si to 1 Si"}}, "at_the_top": {"bonds_to_the_slab_Å": {"Si5–Si(s)": [2.4]}, "own_bonds_Å": {"C1–H2": 1.09, "C1–H3": 1.1, "C1–H4": 1.09, "C1–Si5": 2.26, "Si5–H6": 1.53, "Si5–H7": 1.5, "Si5–H8": 1.5}, "bader_charge_e": -0.1, "bader_charges_e": {"C1": -0.43, "H2": 0.03, "H3": 0.03, "H4": 0.03, "Si5": 2.15, "H6": -0.61, "H7": -0.65, "H8": -0.65}, "work_function_eV": {"the_layer_alone": 4.23, "with_it": 4.25}, "wavenumbers_cm-1": "287i 63 83 144 212 218 277 324 529 547 646 704 820 908 973 1084 1367 1386 1839 2088 2116 2954 3065 3107", "to_the_nearest_spectators_Å": ["H4–H(l) 2.32", "H2–C(l) 2.66", "H6–H(l) 2.94"], "structure_Å": "C1 0.00 0.00 2.26; H2 0.94 0.55 2.12; H3 -0.30 0.00 3.31; H4 0.09 -1.03 1.89; Si5 -1.87 1.24 2.01; H6 -2.94 2.11 1.33; H7 -2.66 0.22 2.78; H8 -1.20 2.24 2.91; Si(s) -0.82 0.52 -0.02; H(l) -1.86 -2.18 2.38; C(l) 2.05 2.95 1.81; H(l) -5.13 3.76 2.40"}}, "notes": ["The two faces' tops are bound in unlike ways, so their difference includes a change of path.", "In RPBE the reactant lies above the free molecule at this structure, so barriers and rates from that state mean little there."], "run_times": ["a search for a fragment's layers with the learned potential PET-MAD (176 atoms): 6,573 s on 16 vCPUs (AMD EPYC).", "anneals by molecular dynamics, and relaxations with a learned potential, and not DFT (120 atoms): 118 s on one shared H100.", "relaxations with a learned potential, and not DFT (120 atoms): 1 s on one shared H100.", "rev-vdW-DF2 relaxation of a slab in our DFT code, 4 runs (120 atoms): 216 to 423 s each on 16 vCPUs (AMD EPYC).", "rev-vdW-DF2 single point on a slab in our DFT code, with a search for lower electronic states, 3 runs (120 to 128 atoms): 105 to 1,149 s each on 16 vCPUs (AMD EPYC, Intel Xeon).", "a search for a fragment's poses with the learned potential PET-MAD (104 atoms): 218 s on 16 vCPUs (AMD EPYC).", "a search for a step's saddles with the learned potential PET-MAD, 2 runs (104 to 128 atoms): 2,210 to 3,603 s each on 16 vCPUs (AMD EPYC).", "a search for a fragment's poses among spectators with the learned potential PET-MAD (128 atoms): 411 s on 16 vCPUs (AMD EPYC).", "rev-vdW-DF2 search for a saddle and its ends in our DFT code, with the learned potential PET-MAD choosing the steps (128 atoms): 2,481 s on 16 vCPUs (Intel Xeon).", "r²SCAN+rVV10 single point on a slab in our DFT code, with a search for lower electronic states, 2 runs (120 to 128 atoms): 239 to 488 s each on 16 vCPUs (AMD EPYC, Intel Xeon).", "optB88-vdW single point on a slab in our DFT code, with a search for lower electronic states, 2 runs (120 to 128 atoms): 70 to 94 s each on 16 vCPUs (AMD EPYC, Intel Xeon).", "RPBE single point on a slab in our DFT code, with a search for lower electronic states, 2 runs (120 to 128 atoms): 45 to 56 s each on 16 vCPUs (AMD EPYC, Intel Xeon).", "rev-vdW-DF2 force constants of an adsorbate by finite differences in our DFT code, 2 runs (128 atoms): 881 to 1,225 s each on 16 vCPUs (Intel Xeon)."]}